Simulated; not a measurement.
{"formula": "GaV4Te8", "space_group": "F-43m", "property": "magnetic moments under pressure", "method": {"name": "r²SCAN+rVV10, from cells of slightly less and more volume with the shape and atoms relaxed, at 0 K", "program": "dft", "known_error": "In our tests of r²SCAN on three strongly magnetic metals, the net moment's fall with pressure was within 12% of the measured one in two of them, but three times too small in YFe₂, and in 29 crystals whose d ln m/d ln V was 1 or more, another meta-GGA found no magnetic order in half, and typically differed by a factor of two in the rest."}, "notes": ["The values leave out spin–orbit coupling.", "The remaining notes are on the crystal's structure and ground state.", "r²SCAN+rVV10 can give a metal moments that are too large, or that the real one lacks, and can choose the wrong order."], "caution": "Some of these results are doubtful; see the notes after them.", "structure": {"cell": {"a": 11.08}, "sites": [["Ga", "4a", 0, 0, 0], ["V", "16e", 0.3917, 0.3917, 0.3917], ["Te", "16e", 0.1367, 0.1367, 0.1367], ["Te", "16e", 0.6302, 0.6302, 0.6302]], "relaxed_in": "r²SCAN+rVV10", "starting_structure": "a calculated one, made by putting other elements into a structure from the Materials Project or the Crystallography Open Database and relaxing it with the learned potential PET-OMat"}, "values": {"log_moment_slope_with_log_volume": 0.53, "hydrostatic_bulk_modulus_GPa": 50.5}, "ground_state": {"method": "r²SCAN+rVV10", "program": "dft", "energy_above_hull_meV_per_atom": 14, "magnetic_order": "ferromagnetic"}, "notes_on_the_results": {"notes": ["With 2% less and more volume (steps of 0.02 in ln V), and the shape and atoms relaxed, in the same magnetic order, the pressure changes by +1.06 and −0.96 GPa, which is a bulk modulus of 50.5 GPa.", "The integral of the spin density's size, which is 0.82 μB per atom, changes by −1.08% when squeezed and by +1.03% when stretched, so d ln m/d ln V is 0.53. The net moment changes by −0.010 and +0.003 μB per formula unit.", "Its elastic constants didn't settle whether the structure is mechanically stable, and these results are for it with its symmetry kept.", "The remaining notes are on the crystal's structure and ground state.", "A distortion to a lower symmetry strains the crystal by up to 0.8% and shifts atoms by up to 0.05 Å, which is averaged out in the structure that is given.", "The ground state's bands, in r²SCAN+rVV10, touch or overlap only slightly, and that functional can close a real gap."]}, "run_times": {"this_property": ["r²SCAN+rVV10 relaxation in a fixed cell, 5 runs (13 atoms, 7×7×7 k-mesh, spin-polarised): from 38 s (1 step) to 96 s (5 steps) on 16 vCPUs (AMD EPYC), summing to 5.4 min."]}}